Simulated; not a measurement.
{"formula": "Ba6Ca2Ru3TaO18", "space_group": "Cm", "property": "relaxed structure and formation energy", "method": {"name": "r²SCAN", "program": "dft", "known_error": "On oxides and halides in our tests, it missed measured formation enthalpies by 0.07 eV per atom and volumes by 1% on average."}, "notes": ["DFT took every step of the relaxation. No distortion of lower symmetry was looked for, except any that an order of spins or orbitals brings, so the crystal may be unstable against one.", "The values with spin–orbit coupling rest on a further run, with no atom moved and the spins started along c. All the others leave it out.", "The hull is built from a list of measured and predicted phases of these elements, in the same method. Most of those were relaxed by a learned potential and then loosely by DFT, which in a few left the potential's cell as it was.", "In our tests the cohesive energies of 22 transition metals missed by 0.4 eV per atom on average, and a compound carries its elements' errors in proportion.", "A label such as Ba1 counts that element's sites, in the structure's order.", "Its gap is called direct or indirect in the zone of the magnetic cell, which is twice as large as the crystal's primitive cell and folds its bands.", "The magnetic orders were compared without spin–orbit coupling, which is strong on Ru, and can change which is lowest.", "r²SCAN can choose the wrong magnetic order, or give one to a crystal that really has none."], "caution": "Some of these results are doubtful; see the notes after them.", "values": {"formation_energy_eV_per_atom": -2.609, "energy_above_hull_meV_per_atom": 10, "cohesive_energy_eV_per_atom": 5.75, "band_gap_eV": 1.28, "gap_is_direct": false, "least_direct_gap_eV": 1.41, "density_g_per_cm3": 6.21, "volume_Å3_per_atom": 14.94, "magnetic_order": "antiferromagnetic", "kind_of_order_is_decided_in_this_method": true, "net_moment_μB_per_formula_unit": 0.0, "formation_energy_with_spin_orbit_eV_per_atom": -2.609, "band_gap_with_spin_orbit_eV": 1.26, "dimensions_of_bonding": 3, "is_polar": true, "nearest_neighbours_Å": {"Ru–O": 1.88, "Ta–O": 1.89, "Ca–O": 2.24, "Ba–O": 2.71}, "neighbours": {"Ba1, Ba3 and Ba4": "12 O at 2.80 to 3.32 Å [BaO₁₂ cuboctahedron]", "Ba2": "11 O at 2.71 to 3.18 Å [1 more O at 3.58 Å]", "Ba5 and Ba6": "12 O at 2.71 to 3.27 Å [BaO₁₂ anticuboctahedron]", "Ca1 and Ca2": "6 O at 2.24 to 2.27 Å [CaO₆ octahedron, angles 86 to 92°]", "Ru1, Ru2 and Ru3": "6 O at 1.88 to 2.07 Å [RuO₆ octahedron, angles 81 to 95°]", "Ta": "6 O at 1.89 to 2.13 Å [TaO₆ octahedron, uneven bonds, angles 77 to 98°]", "O1 and O12": "1 Ru at 2.03 to 2.07 Å, 1 Ta at 2.09 to 2.13 Å (Ru–O–Ta 85°) and 4 Ba at 2.80 to 3.14 Å", "O2 and O11": "2 Ru at 2.03 to 2.06 Å (82° apart) and 4 Ba at 2.71 to 3.16 Å", "O3, O4, O6, O8, O9 and O10": "1 Ru at 1.88 to 1.89 Å, 1 Ca at 2.24 to 2.27 Å and 4 Ba at 2.77 to 3.32 Å", "O5": "1 Ta at 1.90 Å, 1 Ca at 2.26 Å and 3 Ba (1 at 2.71 and 2 at 2.97 Å)", "O7": "1 Ta at 1.89 Å, 1 Ca at 2.26 Å and 4 Ba at 2.84 to 3.18 Å"}, "shortest_distances_of_other_pairs_Å": {"Ru–Ru": 2.69, "Ru–Ta": 2.81, "Ba–Ru": 3.5, "Ba–Ta": 3.54, "Ba–Ca": 3.63, "Ba–Ba": 3.95}, "lowest_mixture_of_other_formulas": [{"formula": "Ba3CaRu2O9", "space_group": "P6_3/mmc", "share_of_atoms": 0.75, "formation_energy_eV_per_atom": -2.377, "structure_is_from": "the Materials Project"}, {"formula": "Ba3CaTa2O9", "space_group": "P-3m1", "share_of_atoms": 0.25, "formation_energy_eV_per_atom": -3.345, "structure_is_from": "the Materials Project"}], "energy_above_that_mixture_meV_per_atom": 10}, "structure": {"cell": {"a": 10.288, "b": 5.931, "c": 14.692, "beta": 91.18}, "sites": [["Ba", "2a", 0, 0, 0], ["Ba", "2a", 0.0059, 0, 0.6961], ["Ba", "2a", 0.3299, 0, 0.5013], ["Ba", "2a", 0.3372, 0, 0.1903], ["Ba", "2a", 0.6626, 0, 0.3378], ["Ba", "2a", 0.6723, 0, 0.8434], ["Ca", "2a", 0.6689, 0, 0.0904], ["Ca", "2a", 0.6687, 0, 0.5929], ["Ru", "2a", 0.0071, 0, 0.2463], ["Ru", "2a", 0.3301, 0, 0.9331], ["Ru", "2a", 0.3441, 0, 0.7501], ["Ta", "2a", 0.9926, 0, 0.4369], ["O", "2a", 0.1484, 0, 0.3483], ["O", "2a", 0.1878, 0, 0.8324], ["O", "2a", 0.4775, 0, 0.0105], ["O", "2a", 0.5065, 0, 0.6928], ["O", "2a", 0.8231, 0, 0.486], ["O", "2a", 0.861, 0, 0.1671], ["O", "4b", 0.0615, 0.2399, 0.5073], ["O", "4b", 0.0932, 0.2325, 0.1833], ["O", "4b", 0.2448, 0.2333, 0.9951], ["O", "4b", 0.2745, 0.2317, 0.6755], ["O", "4b", 0.4115, 0.2257, 0.8453], ["O", "4b", 0.4261, 0.2756, 0.3328]], "relaxed_in": "r²SCAN", "before_relaxation": {"source": "a calculated one from the Materials Project", "space_group": "P3m1", "cell": {"a": 6.006, "c": 14.912}, "sites": [["Ba", "1a", 0, 0, 0], ["Ba", "1a", 0, 0, 0.4977], ["Ba", "1b", "1/3", "2/3", 0.1473], ["Ba", "1b", "1/3", "2/3", 0.8441], ["Ba", "1c", "2/3", "1/3", 0.3463], ["Ba", "1c", "2/3", "1/3", 0.6451], ["Ca", "1a", 0, 0, 0.2479], ["Ca", "1a", 0, 0, 0.7465], ["Ru", "1b", "1/3", "2/3", 0.4045], ["Ru", "1b", "1/3", "2/3", 0.5901], ["Ru", "1c", "2/3", "1/3", 0.092], ["Ta", "1c", "2/3", "1/3", 0.9027], ["O", "3d", 0.1767, 0.8233, 0.3381], ["O", "3d", 0.1773, 0.8227, 0.6578], ["O", "3d", 0.4833, 0.5167, 0.498], ["O", "3d", 0.5165, 0.4835, 0.9999], ["O", "3d", 0.8229, 0.1771, 0.1593], ["O", "3d", 0.8265, 0.1735, 0.8392]]}}, "notes_on_the_results": {"notes": ["The crystal's relaxation began in space group P3m1 with 30 atoms in the primitive cell, and didn't keep that symmetry.", "The formation energy is relative to bcc Ba, fcc Ca, hcp Ru, bcc Ta and O₂ molecules.", "Another structure of this formula, one from the Materials Project in space group P3m1, lies 1 meV per atom above the crystal, which counts as a tie, and has nearly the same volume.", "Without a U, the gap in r²SCAN of a compound with moments on an open d shell can be several times too narrow."]}, "run_times": {"relaxation_and_ground_state": ["The learned potential PET-MAD, first guess at the structure, which DFT may not use (30 atoms): 28 s on 4 vCPUs (AMD EPYC).", "r²SCAN single point, 4 runs (30 atoms): from 40 s (50 k-points, light settings) to 1.7 min (36 k-points, spin-polarised) on 4 vCPUs (Intel Xeon), summing to 4.8 min.", "r²SCAN single point, 48 runs (spin-polarised): from 27 s (30 atoms, 50 k-points, light settings) to 6.4 min (60 atoms, 60 k-points) on 16 vCPUs, summing to 97 min.", "r²SCAN relaxation, 10 runs (spin-polarised): from 2.0 min (30 atoms, 36 k-points, 8 steps) to 36 min (60 atoms, 12 k-points, 22 steps) on 16 vCPUs, summing to 1.9 h.", "r²SCAN single point with band energies, 2 runs (60 atoms, 60 k-points, spin-polarised): 11 min (bands at 37 k-points) and 16 min (bands at 40 k-points) on 16 vCPUs.", "r²SCAN+SOC single point with band energies (60 atoms, 10 k-points, bands at 10 k-points): 20 min on 16 vCPUs (Intel Xeon).", "Together these used 69 vCPU-hours."]}}